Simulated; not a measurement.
{"material": "amorphous SiO₂/largely crystalline HfO₂ with an oxide layer of 75% Nb and 25% Lu", "family": "dipole layers between amorphous silica and largely crystalline hafnia", "design": {"dopant": "Lu", "codopant": "Nb", "share": 75}, "added_cations_1e14_per_cm2": {"Lu": 1.81, "Nb": 5.44}, "method": "Learned potentials made this structure. NEP89 quenched the two films, and PET-MAD relaxed them, and then, with every mass set to 25 u, melted the middle of the stack at 5000 K, held it at 3200 K for 4.5 ps, cooled it to 1400 K in 9 ps and then to 100 K, and relaxed it. r²SCAN at 500 eV (PAW, Γ point, dipole correction) then relaxed it for up to 12 steps, towards 0.12 eV/Å. Atoms tagged 0 stayed where the potentials put them, and those tagged 2 moved as one body. The undoped stacks' and crystalline oxides' values were calculated beforehand in the DFT code, with the same PAW files. A threshold shift is the vacuum step of a blank, which is the same stack with a layer of HfO₂, less this stack's.", "check_against_measurements": "This method missed its check: for six elements, differences between mean shifts were 0.32 V off, where 0.25 was allowed and predicting no change gives 0.44. That supports a large change's direction, and not its size. The other quantities are unchecked. No measured shift was compared for Lu. No measured shift was compared for Nb.", "limits": "There is no silicon channel, gate metal or fixed charge, and the layer was put at the interface by hand. The potentials have no explicit long-range electrostatics. PET-MAD's energies favour large dipoles more than r²SCAN's do, so it probably exaggerates differences between layers. The slab's free faces can set its gap. The melt's height is fixed by an assumed volume for each oxide, which the added thickness mostly repeats.", "note": "This is one small glass. Its step scatters from glass to glass by 0.6 to 1.2 V, depending on the layer, so only the mean of many is a prediction. A state's shares are as the DFT code divides it among the atoms, and another division would give other shares.", "zero_of_the_shifts": "The blank only adds HfO₂ to HfO₂, which should shift nothing, yet its vacuum step lies 0.26 ± 0.05 V from that of the stack with no layer, for an unknown cause. So the zero of these shifts is unsure by about that much, and those from the blank were mostly more negative than the measured ones. This layer's mean shift is negative from the blank and positive from the stack with no layer, so the calculation doesn't show which way it moves a threshold.", "threshold_shift_of_all_cells_V": {"mean": -0.07, "standard_error": 0.066, "cells": 128, "mean_from_the_stack_with_no_layer": 0.194}, "r2SCAN": {"vacuum_step_hafnia_less_silica_eV": -0.963, "slab_gap_eV": 2.735, "highest_filled_state_shares": {"O": 0.95, "Si": 0.0, "Hf": 0.05, "Nb": 0.0, "Lu": 0.0}, "lowest_empty_state_shares": {"O": 0.32, "Si": 0.01, "Hf": 0.07, "Nb": 0.61, "Lu": 0.0}, "threshold_shift_V": -0.899, "largest_force_left_eV_per_angstrom": 0.091, "dopants": {"Lu": {"effective_coordination_number": 4.72, "oxygen_bond_angstrom": 2.177, "share_of_its_oxygens_on_Si": 0.27, "share_of_its_oxygens_on_Hf": 0.55}, "Nb": {"effective_coordination_number": 4.38, "oxygen_bond_angstrom": 1.91, "share_of_its_oxygens_on_Si": 0.37, "share_of_its_oxygens_on_Hf": 0.52}}, "Si_O_Si_bridges": 42, "oxygens_on_one_Si": 12, "O_O_bonds": 0}, "structure_from_the_learned_potentials": {"cell_angstrom": [10.5, 10.5, 29.0], "elements": "O O O O Si O Si O O O O O Si O O Si Si Si O Si Si O O O Si O Si O O Si O O O Si O O O O O Si Si O O Si O O O O O Si Si O O O O O O Si Si O Si O O O Si Si O O Si O O Si O Hf Hf O O O O O O O O O O O O Hf O O Hf Hf O O O Hf Hf O O Hf O Hf Hf O Hf Hf Hf Hf O O Hf O Hf O O O O O O O O O O Hf O O O O Hf Hf Hf Hf O O O O Hf O Hf O O Hf O O Nb O Lu O O O O O O O O Nb O O O O O O Nb O Nb Lu Nb O O Nb", "tags": "01001111001000010100011011110001001000001110110010001011111100011010110121211222221112211222122211121112112111222212111121112122211212222221211111111111111111111111111111", "positions_angstrom": [[7.958, 3.794, 7.394], [6.137, 8.441, 9.814], [5.118, 6.359, 5.094], [9.864, 5.05, 5.843], [2.925, 9.624, 9.326], [0.714, 2.802, 9.431], [3.078, 4.429, 10.919], [4.193, 7.551, 12.734], [9.252, 0.925, 7.546], [0.346, 1.408, 5.413], [4.201, 3.644, 11.759], [6.62, 9.999, 7.408], [1.799, 3.466, 8.357], [5.679, 4.941, 7.183], [5.818, 0.955, 5.235], [0.269, 7.841, 11.833], [1.825, 1.175, 6.09], [4.816, 7.817, 14.193], [1.164, 7.209, 6.301], [4.845, 2.131, 5.786], [5.746, 4.946, 5.55], [6.416, 3.294, 9.408], [5.322, 1.278, 10.862], [1.703, 10.051, 6.096], [0.891, 1.344, 10.105], [3.789, 8.692, 15.108], [8.377, 6.047, 12.87], [7.347, 2.595, 11.555], [5.318, 7.782, 7.424], [0.31, 5.913, 6.875], [3.46, 8.271, 5.749], [1.663, 4.387, 11.794], [8.858, 8.914, 8.575], [5.643, 9.071, 8.357], [3.052, 8.662, 10.628], [2.117, 8.838, 8.174], [7.311, 4.863, 5.086], [4.976, 3.59, 5.034], [1.847, 2.175, 7.378], [2.095, 8.552, 6.576], [9.445, 7.528, 9.148], [0.434, 9.397, 12.224], [7.566, 0.752, 9.531], [9.296, 1.217, 5.916], [9.569, 7.163, 12.674], [3.007, 3.873, 9.363], [4.357, 10.012, 8.675], [9.771, 6.56, 7.9], [8.238, 7.011, 10.067], [6.4, 3.652, 7.867], [5.002, 7.804, 5.824], [8.697, 2.614, 5.34], [0.171, 7.686, 10.217], [8.28, 0.032, 5.367], [10.1, 0.388, 9.905], [7.519, 9.149, 11.906], [3.436, 6.014, 10.745], [8.892, 0.073, 8.864], [7.154, 7.843, 10.966], [10.423, 8.104, 15.92], [6.719, 10.214, 5.771], [3.318, 1.574, 5.512], [5.481, 2.404, 7.296], [1.212, 1.549, 11.694], [7.162, 9.778, 13.409], [8.514, 4.124, 5.898], [2.191, 0.513, 9.62], [6.064, 8.851, 5.146], [6.711, 1.929, 10.262], [7.022, 6.604, 12.088], [1.253, 4.799, 7.608], [3.109, 7.35, 11.575], [6.241, 2.498, 22.142], [8.931, 2.351, 19.853], [7.706, 2.496, 23.535], [7.613, 0.661, 19.887], [7.152, 2.865, 18.782], [0.988, 5.999, 22.146], [0.988, 9.503, 22.142], [0.991, 2.502, 22.152], [8.964, 9.512, 21.945], [3.752, 7.752, 23.901], [9.751, 0.983, 16.046], [7.859, 6.07, 14.465], [9.982, 6.127, 17.931], [6.558, 4.244, 23.964], [3.715, 9.513, 21.946], [10.024, 2.947, 16.084], [6.614, 0.81, 13.403], [3.75, 4.25, 23.912], [5.128, 7.747, 22.436], [7.71, 5.995, 23.534], [4.547, 5.99, 18.058], [1.313, 7.751, 23.954], [8.966, 2.499, 21.953], [5.122, 0.749, 22.434], [0.693, 7.815, 18.538], [8.373, 9.608, 14.515], [3.746, 1.323, 13.328], [10.372, 0.752, 22.437], [2.437, 0.682, 19.61], [6.103, 0.902, 18.638], [8.852, 9.486, 19.9], [6.563, 7.746, 23.96], [3.48, 6.127, 19.816], [9.134, 6.572, 16.14], [7.71, 9.5, 23.531], [3.388, 2.341, 19.913], [10.094, 0.806, 20.305], [9.849, 2.968, 18.077], [2.46, 5.999, 23.531], [6.238, 9.498, 22.146], [2.459, 2.5, 23.54], [8.998, 4.25, 23.908], [10.065, 4.062, 20.331], [1.306, 0.749, 23.963], [0.407, 2.693, 14.116], [1.384, 10.189, 14.675], [4.804, 7.671, 20.204], [4.858, 4.139, 16.302], [8.997, 0.748, 23.909], [1.986, 6.066, 18.244], [2.069, 9.047, 17.468], [5.716, 4.166, 18.284], [6.555, 0.749, 23.96], [7.327, 0.148, 17.137], [3.748, 0.752, 23.908], [1.31, 4.253, 23.966], [10.375, 7.752, 22.432], [2.94, 5.161, 16.417], [3.577, 9.536, 19.806], [10.374, 4.248, 22.44], [2.32, 7.927, 19.834], [8.965, 6.001, 21.948], [9.002, 7.753, 23.902], [3.718, 5.996, 21.948], [2.459, 9.503, 23.53], [3.715, 2.504, 21.954], [5.122, 4.245, 22.439], [2.518, 4.521, 14.453], [6.239, 5.994, 22.149], [0.619, 4.502, 18.697], [2.328, 4.062, 19.733], [4.923, 4.386, 20.159], [5.086, 2.113, 12.588], [4.967, 9.663, 18.3], [8.199, 2.681, 13.369], [1.459, 3.836, 16.881], [7.814, 7.99, 16.676], [7.416, 8.295, 19.499], [10.242, 7.961, 20.257], [9.806, 9.373, 18.065], [6.09, 8.745, 14.036], [4.627, 2.392, 18.285], [8.212, 3.488, 15.475], [8.787, 9.838, 16.367], [7.06, 5.32, 17.034], [9.342, 0.916, 13.067], [1.656, 7.143, 12.334], [4.908, 0.786, 20.344], [5.166, 6.372, 14.919], [2.19, 6.785, 15.645], [0.932, 4.432, 13.589], [6.112, 3.554, 13.878], [1.967, 8.665, 15.691], [6.091, 7.801, 18.11], [6.368, 4.827, 15.255], [10.393, 5.162, 15.066], [9.118, 4.617, 12.688], [0.565, 0.536, 13.137]]}, "structure_after_r2SCAN": {"cell_angstrom": [10.5, 10.5, 29.0], "elements": "O O O O Si O Si O O O O O Si O O Si Si Si O Si Si O O O Si O Si O O Si O O O Si O O O O O Si Si O O Si O O O O O Si Si O O O O O O Si Si O Si O O O Si Si O O Si O O Si O Hf Hf O O O O O O O O O O O O Hf O O Hf Hf O O O Hf Hf O O Hf O Hf Hf O Hf Hf Hf Hf O O Hf O Hf O O O O O O O O O O Hf O O O O Hf Hf Hf Hf O O O O Hf O Hf O O Hf O O Nb O Lu O O O O O O O O Nb O O O O O O Nb O Nb Lu Nb O O Nb", "tags": "01001111001000010100011011110001001000001110110010001011111100011010110121211222221112211222122211121112112111222212111121112122211212222221211111111111111111111111111111", "positions_angstrom": [[7.958, 3.794, 7.394], [6.126, 8.441, 9.805], [5.118, 6.359, 5.094], [9.864, 5.05, 5.843], [2.923, 9.636, 9.317], [0.708, 2.806, 9.423], [3.072, 4.453, 10.894], [4.205, 7.559, 12.684], [9.252, 0.925, 7.546], [0.346, 1.408, 5.413], [4.186, 3.668, 11.736], [6.62, 9.999, 7.408], [1.799, 3.466, 8.357], [5.679, 4.941, 7.183], [5.818, 0.955, 5.235], [0.263, 7.859, 11.823], [1.825, 1.175, 6.09], [4.808, 7.847, 14.146], [1.164, 7.209, 6.301], [4.845, 2.131, 5.786], [5.746, 4.946, 5.55], [6.398, 3.303, 9.405], [5.31, 1.287, 10.849], [1.703, 10.051, 6.096], [0.891, 1.345, 10.093], [3.756, 8.718, 15.037], [8.353, 6.059, 12.828], [7.336, 2.606, 11.532], [5.318, 7.782, 7.424], [0.31, 5.913, 6.875], [3.46, 8.271, 5.749], [1.643, 4.413, 11.739], [8.858, 8.914, 8.575], [5.643, 9.071, 8.357], [3.037, 8.691, 10.627], [2.117, 8.838, 8.174], [7.311, 4.863, 5.086], [4.976, 3.59, 5.034], [1.847, 2.175, 7.378], [2.095, 8.552, 6.576], [9.444, 7.528, 9.145], [0.406, 9.406, 12.229], [7.56, 0.759, 9.522], [9.296, 1.217, 5.916], [9.561, 7.161, 12.647], [3.01, 3.873, 9.35], [4.357, 10.012, 8.675], [9.771, 6.56, 7.9], [8.231, 7.007, 10.049], [6.4, 3.652, 7.867], [5.002, 7.804, 5.824], [8.697, 2.614, 5.34], [0.168, 7.693, 10.209], [8.28, 0.032, 5.367], [10.1, 0.391, 9.901], [7.526, 9.159, 11.866], [3.425, 6.037, 10.704], [8.888, 0.075, 8.865], [7.148, 7.847, 10.943], [10.4, 8.146, 15.865], [6.719, 10.214, 5.771], [3.318, 1.574, 5.512], [5.481, 2.404, 7.296], [1.236, 1.543, 11.677], [7.168, 9.795, 13.362], [8.514, 4.124, 5.898], [2.188, 0.528, 9.583], [6.064, 8.851, 5.146], [6.696, 1.935, 10.249], [6.999, 6.613, 12.052], [1.253, 4.799, 7.608], [3.103, 7.366, 11.547], [6.181, 2.566, 22.055], [8.877, 2.412, 19.778], [7.646, 2.563, 23.447], [7.561, 0.717, 19.784], [7.112, 2.928, 18.709], [0.928, 6.066, 22.058], [0.928, 9.57, 22.054], [0.931, 2.569, 22.064], [8.904, 9.579, 21.857], [3.692, 7.82, 23.813], [9.692, 1.035, 15.935], [7.83, 6.107, 14.413], [9.943, 6.177, 17.856], [6.498, 4.311, 23.877], [3.655, 9.58, 21.858], [10.006, 2.993, 16.032], [6.621, 0.825, 13.382], [3.69, 4.318, 23.824], [5.068, 7.814, 22.348], [7.65, 6.063, 23.446], [4.484, 6.039, 17.975], [1.253, 7.819, 23.866], [8.906, 2.567, 21.865], [5.062, 0.816, 22.347], [0.652, 7.867, 18.459], [8.398, 9.597, 14.436], [3.748, 1.357, 13.33], [10.312, 0.819, 22.349], [2.398, 0.74, 19.519], [6.06, 0.961, 18.539], [8.811, 9.552, 19.816], [6.503, 7.814, 23.873], [3.431, 6.194, 19.742], [9.105, 6.616, 16.074], [7.651, 9.568, 23.443], [3.349, 2.392, 19.823], [10.039, 0.872, 20.216], [9.823, 2.996, 18.013], [2.4, 6.066, 23.443], [6.178, 9.565, 22.058], [2.399, 2.567, 23.452], [8.938, 4.318, 23.82], [10.006, 4.129, 20.245], [1.246, 0.816, 23.876], [0.373, 2.715, 14.053], [1.352, 10.257, 14.652], [4.762, 7.733, 20.11], [4.83, 4.178, 16.235], [8.937, 0.815, 23.822], [1.933, 6.119, 18.194], [2.049, 9.1, 17.403], [5.676, 4.217, 18.223], [6.495, 0.816, 23.872], [7.285, 0.201, 17.031], [3.688, 0.819, 23.82], [1.25, 4.32, 23.878], [10.315, 7.819, 22.345], [2.903, 5.212, 16.362], [3.532, 9.597, 19.716], [10.314, 4.316, 22.352], [2.279, 7.989, 19.76], [8.905, 6.069, 21.861], [8.942, 7.82, 23.814], [3.658, 6.064, 21.861], [2.399, 9.571, 23.442], [3.655, 2.571, 21.866], [5.062, 4.312, 22.352], [2.494, 4.562, 14.394], [6.179, 6.062, 22.061], [0.572, 4.551, 18.628], [2.285, 4.107, 19.649], [4.88, 4.446, 20.087], [5.075, 2.139, 12.572], [4.933, 9.718, 18.214], [8.182, 2.691, 13.348], [1.413, 3.894, 16.808], [7.791, 8.039, 16.606], [7.379, 8.368, 19.392], [10.199, 8.024, 20.164], [9.774, 9.444, 17.984], [6.078, 8.78, 13.991], [4.59, 2.454, 18.197], [8.188, 3.554, 15.446], [8.759, 9.878, 16.296], [7.022, 5.381, 16.983], [9.297, 0.934, 12.949], [1.655, 7.16, 12.313], [4.865, 0.848, 20.249], [5.156, 6.417, 14.882], [2.152, 6.829, 15.612], [0.912, 4.461, 13.532], [6.106, 3.568, 13.838], [1.936, 8.722, 15.629], [6.036, 7.845, 18.023], [6.349, 4.856, 15.214], [10.37, 5.21, 14.987], [9.067, 4.624, 12.634], [0.516, 0.574, 13.11]]}, "run_times": ["melt and quench of 2 cells with the learned potential PET-MAD, 64 runs (170 atoms): 2,197 to 5,024 s each on 4 vCPUs (AMD EPYC, Intel Xeon).", "r²SCAN relaxation, 128 runs (170 atoms): 110 to 1,292 s each on 16 vCPUs (AMD EPYC, Intel Xeon).", "HSE06 single point, 4 runs (170 atoms): 473 to 808 s each on 16 vCPUs (AMD EPYC, Intel Xeon)."]}